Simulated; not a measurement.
{"formula": "CaTa4O11", "space_group": "P6_322", "property": "elastic stiffness", "method": {"name": "r²SCAN, from the stresses under strains of about 1% with the atoms relaxed, at 0 K", "program": "dft", "known_error": "In our tests of r²SCAN on semiconductors and insulators without moments, the bulk modulus was typically 6% from the measured one (167 crystals), and the shear modulus 4%, mostly too high (57)."}, "notes": ["The constants are the independent ones, in Voigt's notation, with x along a and y in the plane of a and b.", "The first three moduli are a polycrystal's, as Hill's means of Reuss's and Voigt's bounds, and they give the sound speeds and the Debye temperature. The hydrostatic bulk modulus is a single crystal's, in the limit of zero pressure. The minimum conductivity is Cahill's estimate of what vibrations alone would carry in the same solid fully disordered, at high temperature, and isn't the crystal's.", "An elastically stable crystal can still have unstable vibrations.", "The values leave out spin–orbit coupling.", "The remaining notes are on the crystal's structure and ground state.", "In a wide-gap oxide of Ti, V, Nb, Ta, Mo or W, the gap in r²SCAN is typically 0 to 15% below the measured edge of absorption, by our tests.", "With spin–orbit coupling a gap in r²SCAN is usually too narrow, so it needn't be nearer the real one than the gap without."], "caution": "Some of these results are doubtful; see the notes after them.", "values": {"bulk_modulus_GPa": 189, "shear_modulus_GPa": 57.0, "young_modulus_GPa": 155, "poisson_ratio": 0.36, "elastically_stable": true, "elastic_constants_GPa": {"C11": 242, "C12": 196, "C13": 111, "C33": 385, "C44": 90.9}, "density_g_per_cm3": 7.58, "hydrostatic_bulk_modulus_GPa": 188, "bulk_modulus_bounds_GPa": [188, 189], "shear_modulus_bounds_GPa": [42.8, 71.1], "universal_anisotropy_index": 3.3, "bulk_over_shear_modulus": 3.32, "young_moduli_along_x_y_z_GPa": [82.1, 82.1, 329], "linear_compressibilities_along_x_y_z_per_TPa": [1.9, 1.9, 1.5], "longitudinal_sound_speed_km_per_s": 5.91, "transverse_sound_speed_km_per_s": 2.74, "mean_sound_speed_km_per_s": 3.09, "debye_temperature_K": 392, "minimum_lattice_thermal_conductivity_W_per_m_K": 1.2}, "measured": ["Measured: density 7.54 g/cm³ (calciotantite).", "Measured: density 7.6 g/cm³ (X-ray density)."], "structure": {"cell": {"a": 6.221, "c": 12.287}, "sites": [["Ca", "2c", "1/3", "2/3", 0.25], ["Ta", "2d", "1/3", "2/3", 0.75], ["Ta", "6g", 0.6415, 0, 0], ["O", "4f", "1/3", "2/3", 0.034], ["O", "6g", 0.2457, 0, 0], ["O", "12i", 0.0545, 0.4343, 0.6557]], "relaxed_in": "r²SCAN", "starting_structure": "a measured one from the Crystallography Open Database"}, "ground_state": {"method": "r²SCAN", "program": "dft", "energy_above_hull_meV_per_atom": 0, "magnetic_order": "none"}, "notes_on_the_results": {"notes": ["The crystal is so anisotropic that its polycrystal's shear modulus, and what follows from that, is only a rough guide."]}, "run_times": {"this_property": ["r²SCAN relaxation in a fixed cell for the elastic constants, 2 runs (32 atoms, 75 k-points): 8 s (6 steps) and 17 s (8 steps) on one H100 GPU.", "r²SCAN relaxation in a fixed cell for the elastic constants, 2 runs (32 atoms, 75 k-points): 38 s (5 steps) and 4.3 min (7 steps) on 16 vCPUs.", "r²SCAN relaxation in a fixed cell for the elastic constants (32 atoms, 75 k-points, 3 steps): 97 s on 4 vCPUs (Intel Xeon Platinum 8375C).", "Together these used 86 vCPU-minutes and 26 s of an H100."]}}